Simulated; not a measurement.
{"formula": "CsHB2P2O9", "space_group": "P2_1/c", "property": "electric field gradients and quadrupole couplings", "method": {"name": "r²SCAN", "program": "dft", "known_error": "In our tests on 74 crystals, 83 quadrupole couplings of various elements lay typically 10% from the measured ones, and within 25% four times in five, though small ones can be far off."}, "notes": ["The gradients are for atoms at rest. Vzz is the tensor's principal value of largest size. A coupling is the size of eQVzz/h, for the isotope's tabulated quadrupole moment Q (Stone, IAEA, INDC(NDS)-0833, 2021). A site's number counts its element's sites in the structure's order.", "Our tests had no ²H. Where water or a CH₃, NH₃ or NH₄ group turns, a measured coupling is an average, and can be far smaller.", "The remaining notes are on the crystal's structure and ground state.", "The gap in r²SCAN is typically 20 to 30% too narrow, by our tests."], "values": {"sites": {"Cs": {"Vzz_1e21_V_per_m2": -4.9, "asymmetry": 0.55, "isotope": "133Cs", "quadrupole_coupling_size_MHz": 0.406, "highest_NQR_line_MHz": 0.084}, "H": {"Vzz_1e21_V_per_m2": 1.71, "asymmetry": 0.19, "isotope": "2H", "quadrupole_coupling_size_MHz": 0.118, "highest_NQR_line_MHz": 0.094}, "B1": {"Vzz_1e21_V_per_m2": -0.85, "asymmetry": 0.58, "Vzz_axis": "towards a neighbouring O", "isotope": "11B", "quadrupole_coupling_size_MHz": 0.839, "highest_NQR_line_MHz": 0.442}, "B2": {"Vzz_1e21_V_per_m2": -0.83, "asymmetry": 0.34, "Vzz_axis": "towards a neighbouring O", "isotope": "11B", "quadrupole_coupling_size_MHz": 0.811, "highest_NQR_line_MHz": 0.413}, "P1": {"Vzz_1e21_V_per_m2": 1.25, "asymmetry": 0.72}, "P2": {"Vzz_1e21_V_per_m2": -3.71, "asymmetry": 0.62}, "O1": {"Vzz_1e21_V_per_m2": 11.6, "asymmetry": 0.45, "isotope": "17O", "quadrupole_coupling_size_MHz": 7.19, "highest_NQR_line_MHz": 2.08}, "O2": {"Vzz_1e21_V_per_m2": 12.0, "asymmetry": 0.2, "isotope": "17O", "quadrupole_coupling_size_MHz": 7.43, "highest_NQR_line_MHz": 2.21}, "O3": {"Vzz_1e21_V_per_m2": 11.0, "asymmetry": 0.57, "isotope": "17O", "quadrupole_coupling_size_MHz": 6.82, "highest_NQR_line_MHz": 1.93}, "O4": {"Vzz_1e21_V_per_m2": 10.8, "asymmetry": 0.79, "isotope": "17O", "quadrupole_coupling_size_MHz": 6.7, "highest_NQR_line_MHz": 1.83}, "O5": {"Vzz_1e21_V_per_m2": 10.5, "asymmetry": 0.62, "isotope": "17O", "quadrupole_coupling_size_MHz": 6.5, "highest_NQR_line_MHz": 1.83}, "O6": {"Vzz_1e21_V_per_m2": 8.89, "asymmetry": 0.14, "isotope": "17O", "quadrupole_coupling_size_MHz": 5.5, "highest_NQR_line_MHz": 1.64}, "O7": {"Vzz_1e21_V_per_m2": 12.2, "asymmetry": 0.35, "isotope": "17O", "quadrupole_coupling_size_MHz": 7.52, "highest_NQR_line_MHz": 2.21}, "O8": {"Vzz_1e21_V_per_m2": 12.0, "asymmetry": 0.3, "isotope": "17O", "quadrupole_coupling_size_MHz": 7.45, "highest_NQR_line_MHz": 2.2}, "O9": {"Vzz_1e21_V_per_m2": 11.2, "asymmetry": 0.56, "isotope": "17O", "quadrupole_coupling_size_MHz": 6.94, "highest_NQR_line_MHz": 1.97}}}, "structure": {"cell": {"a": 6.83, "b": 12.399, "c": 8.998, "beta": 98.2}, "sites": [["Cs", "4e", 0.2221, 0.1188, 0.1884], ["H", "4e", 0.2758, 0.5141, 0.4024], ["B", "4e", 0.1139, 0.6365, 0.9719], ["B", "4e", 0.4247, 0.6427, 0.8613], ["P", "4e", 0.2196, 0.0397, 0.6686], ["P", "4e", 0.3628, 0.7055, 0.5593], ["O", "4e", 0.1007, 0.1331, 0.5884], ["O", "4e", 0.138, 0.5707, 0.1154], ["O", "4e", 0.1486, 0.7494, 0.0202], ["O", "4e", 0.1998, 0.0463, 0.8374], ["O", "4e", 0.234, 0.6002, 0.8677], ["O", "4e", 0.3753, 0.593, 0.5031], ["O", "4e", 0.4354, 0.0501, 0.6428], ["O", "4e", 0.4354, 0.7141, 0.7296], ["O", "4e", 0.4991, 0.7114, 0.9929]], "relaxed_in": "r²SCAN", "starting_structure": "a calculated one from the Materials Project"}, "ground_state": {"method": "r²SCAN", "program": "dft", "energy_above_hull_meV_per_atom": 0, "magnetic_order": "none"}, "notes_on_the_results": {"notes": ["By Löwdin's projections, B1's p orbital along the axis of Vzz holds 0.60 electrons, and the two across it 0.57 each on average; B2's p orbital along the axis of Vzz holds 0.60 electrons, and the two across it 0.57 each on average. These counts move charge from anions to cations, so they compare only between sites with like neighbours, and to about 0.03 electron. In our tests an imbalance of under 0.2 electron followed the gradient poorly."]}, "run_times": {"this_property": ["r²SCAN single point with electric field gradients (60 atoms, 48 k-points): 21 s on 16 vCPUs (AMD EPYC).", "r²SCAN single point (60 atoms, 48 k-points): 36 s on 16 vCPUs (AMD EPYC).", "Together these used 15 vCPU-minutes."]}}